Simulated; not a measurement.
{"formula": "SrRh6Sb4", "space_group": "P-6m2", "property": "Bader charges", "method": {"name": "r²SCAN, with Bader's analysis of the density", "program": "our DFT code", "known_error": "In our tests on over 100 crystals, our DFT code's and VASP's mean charges of an element differed by 0.01 e in the median, and by about 0.3 e at most, in perchlorates, where our DFT code's match a calculation with all the electrons."}, "notes": ["Sites are numbered by element in the order of the structure's list, and are given only where an element's atoms differ by 0.05 e or more.", "A Bader charge is not an oxidation state: in a salt it's usually smaller, and in an alloy it also counts how the atoms share the space.", "Our own script averages the atoms' charges, and gives any maximum of the density on a bond between two like atoms of a non-metal or metalloid to those atoms.", "Electrons between the atoms, as in an electride, count as an atom's unless the density has a maximum there.", "The values leave out spin–orbit coupling."], "structure": {"cell": {"a": 7.605, "c": 4.048}, "sites": [["Sr", "1a", 0, 0, 0], ["Rh", "3j", 0.5355, 0.4645, 0], ["Rh", "3k", 0.2037, 0.7963, 0.5], ["Sb", "1c", "1/3", "2/3", 0], ["Sb", "3k", 0.8088, 0.1912, 0.5]], "relaxed_in": "r²SCAN", "starting_structure": "a calculated one, made by putting other elements into a structure from the Materials Project or the Crystallography Open Database and relaxing it with the learned potential PET-OMat"}, "values": {"mean_charges_e": {"Sr": 1.37, "Rh": -0.45, "Sb": 0.33}, "charges_of_unlike_sites_e": {"Rh1": -0.38, "Rh2": -0.51, "Sb1": 0.6, "Sb2": 0.24}, "mean_basin_volumes_Å3": {"Sr": 17.3, "Rh": 18.2, "Sb": 19.1}}, "ground_state": {"method": "r²SCAN", "program": "our DFT code", "energy_above_hull_meV_per_atom": 0, "magnetic_order": "none"}, "run_times": {"this_property": ["Our DFT code, r²SCAN single point with Bader charges (11 atoms, 588 k-points): 45 s on 4 vCPUs (AMD EPYC)."]}}